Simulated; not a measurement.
{"formula": "Zr2Mn4P3", "space_group": "P-62m", "property": "magnetic ground state among collinear orders", "method": {"name": "r²SCAN", "program": "dft", "known_error": "On metals of V to Ni other than oxides and halides in our tests, it told rightly whether a magnet has a net moment or is an antiferromagnet in 82 of 96, made strong magnets' net moments 14% too large on average, and gave moments to 13 of 22 that have no magnetic order. Its competing phases and elements may have used one too. Put on one zero, their energies agreed within 0.13 meV per atom in nine of ten, but about one magnetic run in fifty ended in another state."}, "notes": ["The moments are spins alone, and a site's is that within a sphere whose radius is about 0.4 of its atom's shortest bond.", "A label such as Zr1 counts that element's sites, in the structure's order.", "r²SCAN can give a metal moments that are too large, or that the real one lacks, and can choose the wrong order."], "caution": "Some of these results are doubtful; see the notes after them.", "values": {"magnetic_order": "antiferromagnetic", "kind_of_order_is_decided_in_this_method": true, "net_moment_μB_per_formula_unit": 0.0, "site_moments_μB": {"Zr1": [0.03, -0.03], "Zr2": [0.13, -0.13, 0.0], "Zr3": [0.09, -0.09], "Mn1": [2.16, -2.16], "Mn2": [2.2, -2.2, 2.13, -2.13], "Mn3": [2.22, -2.22, 2.18, -2.18, 2.13, -2.13], "Mn4": [2.71, -2.71, 2.65, -2.65], "P1": [0.03, -0.03], "P2": [0.07, -0.07], "P3": [0.04, -0.04]}, "list_of_orders": [{"order": "the ground state's order (spins opposed in none of the Mn3–Mn4 pairs at 2.56 Å, none of the Mn2–Mn3 pairs at 2.59 Å, none of the Mn4–Mn4 pairs at 2.74 Å and all of the Mn1–Mn2 pairs at 4.02 Å)", "energy_meV_per_magnetic_atom": -36}, {"order": "spins opposed in none of the Mn3–Mn4 pairs at 2.56 Å, none of the Mn2–Mn3 pairs at 2.59 Å, 2/3 of the Mn4–Mn4 pairs at 2.74 Å and 2/3 of the Mn1–Mn2 pairs at 4.02 Å", "energy_meV_per_magnetic_atom": -29}, {"order": "spins opposed in none of the Mn3–Mn4 pairs at 2.56 Å, none of the Mn2–Mn3 pairs at 2.59 Å, 2/3 of the Mn4–Mn4 pairs at 2.74 Å and 1/3 of the Mn1–Mn2 pairs at 4.02 Å", "energy_meV_per_magnetic_atom": -25}, {"order": "parallel spins (2.0 to 2.6 μB on only 94% of the Mn)", "energy_meV_per_magnetic_atom": 0}, {"order": "spins opposed in all of the Mn3–Mn4 pairs at 2.56 Å, none of the Mn2–Mn3 pairs at 2.59 Å, none of the Mn4–Mn4 pairs at 2.74 Å and all of the Mn1–Mn2 pairs at 4.02 Å", "energy_meV_per_magnetic_atom": 30}]}, "structure": {"cell": {"a": 12.711, "c": 3.582}, "sites": [["Zr", "2c", "1/3", "2/3", 0], ["Zr", "3f", 0.46, 0, 0], ["Zr", "3g", 0.8292, 0, 0.5], ["Mn", "1a", 0, 0, 0], ["Mn", "3g", 0.285, 0, 0.5], ["Mn", "6j", 0.1699, 0.3711, 0], ["Mn", "6k", 0.1267, 0.6625, 0.5], ["P", "3f", 0.1721, 0, 0], ["P", "3f", 0.6676, 0, 0], ["P", "6k", 0.1694, 0.4943, 0.5]], "relaxed_in": "r²SCAN", "starting_structure": "a calculated one from the Materials Project"}, "ground_state": {"method": "r²SCAN", "program": "dft", "energy_above_hull_meV_per_atom": 26}, "notes_on_the_results": {"notes": ["By their coarse meshes of k-points, the list's energies can be several meV off.", "Spins are parallel out to 3.74 Å, and opposed in all of the Mn1–Mn2 pairs at 4.04 Å and in all of the Mn1–Mn3 pairs at 4.09 Å.", "This is the lowest state found from 89 collinear starts. The list's distances and energies, per Mn, are from rougher runs with fewer k-points, on the structure relaxed from parallel spins. With the two compared states relaxed and with the full k-points, this state lies 41 meV per Mn below parallel spins. The list leaves out further states, from −16.1 up.", "By our own fit to the orders' energies, the couplings compete. So a non-collinear order, which this search leaves out, may be lower.", "In its magnetic order, a distortion shifts atoms by up to 0.02 Å, which is averaged out in the structure that is given."]}}